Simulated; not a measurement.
{"formula": "SnHBr3", "space_group": "P2_1/c", "property": "Mössbauer parameters", "of": {"nucleus": "119Sn"}, "method": {"name": "r²SCAN+rVV10", "program": "dft", "known_error": "In our tests its isomer shifts missed 27 measured ones by 0.12 mm/s on average, and its splittings were typically a quarter off, and too large for tin(II)."}, "notes": ["The parameters are for atoms at rest. Velocities are for the γ ray of 23.87 keV. The splitting has the sign of eQVzz, for the excited level's tabulated quadrupole moment Q of −132 mb (Stone, IAEA, INDC(NDS)-0833, 2021).", "The isomer shift is against CaSnO₃ or SnO₂, from the density at the nucleus by a straight line that is fitted to the measured shifts of 27 sites. How well it ranks similar crystals hasn't been tested.", "Spin–orbit coupling is left out, which can move the gradients at and beside Sn. In our tests it moved some heavy elements' by next to nothing, and Bi's in Bi₂Se₃ by over half.", "The remaining notes are on the crystal's structure and ground state.", "The gap of a halide in r²SCAN+rVV10 is typically 25 to 35% too narrow, by our tests."], "caution": "The crystal's structure or ground state is in some doubt; see the notes after the results.", "structure": {"cell": {"a": 7.591, "b": 6.88, "c": 11.485, "beta": 106.15}, "sites": [["Sn", "4e", 0.104, 0.2374, 0.1006], ["H", "4e", 0.3964, 0.6748, 0.8795], ["Br", "4e", 0.0273, 0.1179, 0.3631], ["Br", "4e", 0.2472, 0.5922, 0.4662], ["Br", "4e", 0.5068, 0.0285, 0.6702]], "relaxed_in": "r²SCAN+rVV10", "starting_structure": "a calculated one from the Alexandria database"}, "values": {"sites": {"Sn": {"isomer_shift_mm_per_s": 3.95, "quadrupole_splitting_mm_per_s": 0.7, "Vzz_1e21_V_per_m2": -8.25, "asymmetry": 0.4, "Vzz_axis": "at 31° to its shortest bond (to Br)"}}}, "ground_state": {"method": "r²SCAN+rVV10", "program": "dft", "energy_above_hull_meV_per_atom": 47, "magnetic_order": "none"}, "notes_on_the_results": {"notes": ["By Löwdin's projections, Sn's valence shell holds 1.93 s and 1.48 p electrons, of which the p orbital along the axis of Vzz holds 0.55 electrons, and the two across it 0.47 each on average. These counts move charge from anions to cations, so they compare only between sites with like neighbours, and to about 0.03 electron. In our tests an imbalance of under 0.2 electron followed the gradient poorly. In a few test crystals an s electron was worth about +3.6 mm/s of shift, and a p electron −0.4.", "The remaining notes are on the crystal's structure and ground state.", "The crystal's relaxation moved far from the starting structure."]}, "run_times": {"this_property": ["r²SCAN+rVV10 single point with electric field gradients (20 atoms, 72 k-points): 14 s on 16 vCPUs (Intel Xeon).", "r²SCAN+rVV10 single point (20 atoms, 72 k-points): 19 s on 16 vCPUs (Intel Xeon).", "Together these used 8.8 vCPU-minutes."]}}